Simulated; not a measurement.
{"formula": "Zn2Ti3O8", "space_group": "P4_332", "property": "barrier to an ion's migration", "of": {"ion": "Zn", "charge": 2, "mechanism": "interstitial", "path": "the easiest"}, "method": {"name": "HSE06 in a supercell, on paths from nudged elastic bands in the learned potential PET-MAD", "program": "The DFT code, with UPET 0.3.1 and ASE 3.30 for the paths", "known_error": "In our tests on 21 barriers of charged defects in insulators, nearly all of them vacancies, HSE06 missed the measured one by 0.16 eV on average and was too low in 17, where r²SCAN missed by 0.13 eV."}, "notes": ["The barrier is the least energy, above the lowest form of one isolated interstitial, at which the hops that were found join into an endless path. The energy to make the interstitial, its binding to other defects, and zero-point motion are left out.", "The supercell has 52 atoms and repeats every 8.4 Å, with the crystal's lattice held. The interstitial is made by adding Zn²⁺, against a uniform background charge, so no polaron goes with it. The lattice is r²SCAN's, and HSE06's own could give another barrier. The potential has no notion of charge, so its own energies may be those of another charge.", "The potential's own figures, the hops' lengths and the size corrections come from structures that the learned potential PET-MAD relaxed and DFT didn't. The potential was trained on r²SCAN, and has no notion of charge.", "Each energy has its own size correction, for the strain between the defect and its periodic copies, which the potential finds in a cell of 208 atoms.", "HSE06 samples the supercell's whole zone with one special k-point.", "The search follows a limited number of forms and hops, and can miss a lower path.", "Fixed settings of the search for hops, unless a run says otherwise: BFGS relaxes the defect's forms to 0.015 eV/Å or for 150 steps, whichever comes first. Each hop is first relaxed halfway along, in up to 5 of the roomiest ways past the atoms in between. Only hops that may bear on a barrier, and a few more, get a band, by one of those ways. Another way gets one only if its middle lies below that band's top, so a lower way can be missed. A band starts with 5 to 9 images between its ends, and has springs of 1 eV/Å² and the improved tangent. FIRE moves it to 0.3 eV/Å or for 25 steps, and then, with its top image climbing and looser limits for the others, to 0.04 eV/Å or for 80 steps. A band that passes a resting place is split there. A top image that hasn't settled is then moved on its own, by BFGS. A hop is given up if its ends relax to other places, if over 0.12 eV/Å is left on its top image, or if an atom jumps over 2.2 Å between images. In a larger cell BFGS relaxes each form and saddle to 0.01 eV/Å or for 110 steps, with a saddle kept from moving along its band. Any band still running 120 minutes into the search is stopped, and so is any relaxation at 180 minutes.", "Fixed settings of DFT's correction of a hop: it takes up to 10 quasi-Newton steps, which start from the potential's force constants and move no atom over 0.2 Å. They end once the next is predicted to change the energy by under 0.02 eV, or 0.06 after the last that is allowed, and that change is added. A saddle whose first forces reach 0.15 eV/Å (rms) is also tested by a step off it, if any step is left. HSE06 takes its own such steps after the semilocal functional's, from that one's geometry and force constants wherever it has settled the cell.", "The remaining notes are on the crystal's structure and ground state.", "In a wide-gap oxide of Ti, V, Nb, Ta, Mo or W, the gap in r²SCAN is typically 0 to 15% below the measured edge of absorption, by our tests."], "caution": "The crystal's structure or ground state is in some doubt; see the notes after the results.", "structure": {"cell": {"a": 8.375}, "sites": [["Zn", "8c", 0.2565, 0.2565, 0.2565], ["Ti", "12d", 0.125, 0.3628, 0.8872], ["O", "8c", 0.3916, 0.3916, 0.3916], ["O", "24e", 0.1071, 0.1397, 0.3911]], "relaxed_in": "r²SCAN", "starting_structure": "a calculated one from the Open Quantum Materials Database"}, "values": {"barrier_eV": 2.06, "path_crosses_the_crystal": "in all three directions", "hops_calculated_in_DFT": [{"between": "two like interstitial sites", "atoms_move_in_step": false, "atoms_move_by_Å": [3.52, 3.52], "saddle_above_the_lowest_form_eV": 2.06}], "neighbours_of_the_ion_that_moves_fastest_at_the_saddle": {"at_the_limiting_saddle": "3 O at 1.81 to 1.95 Å, 1 more O at 2.37 Å and 1 Ti at 2.59 Å", "nearest_other_atom_there": "O at 2.93 Å", "nearest_O_there_had_they_not_moved": "1.63 to 2.03 Å", "nearest_O_when_it_is_on_its_lattice_site": "4 at 1.95 Å"}, "size_correction_in_the_barrier_eV": 0.06, "by_the_learned_potential_alone": {"barrier_eV": 2.04, "energies_along_the_limiting_hop_without_size_correction_eV": [0.0, 0.92, 1.91, 1.98, 1.51, 1.08, 1.67, 1.77, 1.58, 0.54, 0.01]}}, "ground_state": {"method": "r²SCAN", "program": "dft", "energy_above_hull_meV_per_atom": 0, "magnetic_order": "none"}, "notes_on_the_results": {"notes": ["As the potential relaxes it, without DFT, the interstitial is at (0.12, 0.87, 0.37), with 6 O at 2.10 Å and 6 Ti at 2.98 Å.", "In the potential, and before any correction for the cell's size, the limiting hop has a resting place on the way, 0.90 eV below the saddle.", "For comparison, r²SCAN by the DFT code puts the limiting saddle 2.09 eV above the same form of the interstitial, with the same correction for the cell's size, where HSE06 has 2.06.", "On the interstitial as r²SCAN had relaxed it, HSE06 found forces of 0.28 eV/Å (rms), and took 1 step, which moved atoms by up to 0.04 Å. On the saddle as r²SCAN had relaxed it, HSE06 found forces of 0.28 eV/Å (rms), and took 1 step, which moved atoms by up to 0.05 Å.", "Of 2 candidate hops, the potential has a finished band for each. With no correction for the cell's size, it has the limiting hop's top at 1.98 eV. The lowest hop that this calculation left to the potential is one of 5.13 Å along ⟨211⟩, with its top at 2.72 eV.", "In the supercell the potential has 1.98 eV for the saddle that limits its own easiest path, and on the same structures, with no atom moved, a second potential, PET-OMat, has 1.99 eV.", "The remaining notes are on the crystal's structure and ground state.", "Learned potentials relaxed some other structures of this formula and put them higher, and DFT didn't calculate them, so one may still be lower."]}, "run_times": {"this_property": ["HSE06 single point, 6 runs: from 22 s (52 atoms, 4 k-points) to 30 s (53 atoms, 1 k-point, charged cell) on 16 vCPUs (AMD EPYC), summing to 2.5 min.", "r²SCAN single point, 6 runs: from 13 s to 16 s (both of those: 53 atoms, 1 k-point, charged cell) on 4 vCPUs (AMD EPYC), summing to 88 s.", "The learned potential PET-MAD, relaxations and nudged elastic bands for an interstitial's hops, then single points of the smaller cell in PET-OMat (53 atoms, at least 2 paths, minima and saddles relaxed again with 209 atoms): 4.7 min on 16 vCPUs (AMD EPYC).", "The learned potential PET-MAD, finite-difference Hessian to precondition DFT's steps, 2 runs (53 atoms): 47 to 52 s each on 4 vCPUs (AMD EPYC).", "Together these used 2.1 vCPU-hours."]}}